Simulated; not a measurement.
{"formula": "Ra3SrSn2O6", "space_group": "P-3m1", "property": "relaxed structure and formation energy", "method": {"name": "r²SCAN", "program": "dft", "known_error": "On oxides and halides in our tests, it missed measured formation enthalpies by 0.07 eV per atom and volumes by 1% on average."}, "notes": ["A learned potential took the relaxation's first steps, and DFT finished it. No distortion of lower symmetry was looked for, except any that an order of spins or orbitals brings, so the crystal may be unstable against one.", "The values with spin–orbit coupling rest on a further run, with no atom moved. All the others leave it out.", "The hull is built from a list of measured and predicted phases of these elements, in the same method. Most of those were relaxed by a learned potential and then loosely by DFT, which in a few left the potential's cell as it was.", "A label such as Ra1 counts that element's sites, in the structure's order.", "The formation energy is relative to bcc Ra, fcc Sr (ferromagnetic in r²SCAN, unlike the real metal; the moments lower that metal by about 8 meV per Sr atom), grey Sn and O₂ molecules.", "Our list of phases has no other structure of this formula, so none was compared.", "Nearly all the compounds of Ra from which the hull is built are copies of like elements' compounds, so a missing competing phase is likelier than usual.", "Radium has no stable isotope, so this crystal is radioactive.", "The gap in r²SCAN is typically 20 to 30% too narrow, by our tests."], "values": {"formation_energy_eV_per_atom": -2.413, "energy_above_hull_meV_per_atom": 0, "cohesive_energy_eV_per_atom": 4.89, "band_gap_eV": 2.24, "gap_is_direct": false, "least_direct_gap_eV": 2.55, "density_g_per_cm3": 7.21, "volume_Å3_per_atom": 21.1, "magnetic_order": "none", "formation_energy_with_spin_orbit_eV_per_atom": -2.409, "band_gap_with_spin_orbit_eV": 2.24, "least_direct_gap_with_spin_orbit_eV": 2.54, "dimensions_of_bonding": 3, "is_polar": false, "nearest_neighbours_Å": {"Sn–O": 2.03, "Sr–O": 2.43, "Ra–O": 2.93}, "neighbours": {"Ra1": "6 O at 2.93 Å", "Ra2": "9 O (3 at 2.95 and 6 at 3.21 Å)", "Sr": "6 O at 2.43 Å [SrO₆ octahedron]", "Sn": "3 O at 2.03 Å [SnO₃ trigonal pyramid]", "O": "1 Sn at 2.03 Å, 1 Sr at 2.43 Å and 4 Ra (1 at 2.93, 1 at 2.95 and 2 at 3.21 Å)"}, "shortest_distances_of_other_pairs_Å": {"Ra–Sn": 3.5, "Ra–Sr": 3.66}, "lowest_mixture_of_other_formulas": [{"formula": "Ra2SnO4", "space_group": "I4/mmm", "share_of_atoms": 0.7, "formation_energy_eV_per_atom": -2.492, "structure_is_by_analogy": true}, {"formula": "SrO", "space_group": "Fm-3m", "share_of_atoms": 0.167, "formation_energy_eV_per_atom": -2.976, "structure_is_from": "the Materials Project"}, {"formula": "RaSn2", "space_group": "P-3m1", "share_of_atoms": 0.1, "formation_energy_eV_per_atom": -0.613, "structure_is_by_analogy": true}, {"formula": "RaO", "space_group": "Fm-3m", "share_of_atoms": 0.033, "formation_energy_eV_per_atom": -2.527, "structure_is_by_analogy": true}], "energy_above_that_mixture_meV_per_atom": -27}, "structure": {"cell": {"a": 6.318, "c": 7.324}, "sites": [["Ra", "1a", 0, 0, 0], ["Ra", "2d", "1/3", "2/3", 0.3727], ["Sr", "1b", 0, 0, 0.5], ["Sn", "2d", "1/3", "2/3", 0.8498], ["O", "6i", 0.177, 0.823, 0.7003]], "relaxed_in": "r²SCAN", "before_relaxation": {"source": "a guess, made by putting other elements into another crystal's structure, with its cell estimated from like compounds, by learned potentials and a fit to DFT's volumes", "space_group": "P-3m1", "cell": {"a": 6.364, "c": 7.311}, "sites": [["Ra", "1a", 0, 0, 0], ["Ra", "2d", "1/3", "2/3", 0.367], ["Sr", "1b", 0, 0, 0.5], ["Sn", "2d", "1/3", "2/3", 0.8512], ["O", "6i", 0.1772, 0.8228, 0.6966]]}}, "notes_on_the_results": {"notes": ["Through its 6 O, Ra1 shares faces with 2 Sr, edges with 6 Ra, and corners with 6 Ra (Ra–O–Ra 174°) and 6 Sn. Through its 9 O, Ra2 shares faces with 3 Ra, 3 Sr and 1 Sn, edges with 3 Ra and 3 Sn, and corners with 9 Ra. Through its 6 O, Sr shares faces with 8 Ra, and corners with 6 Sn. Through its 3 O, Sn shares a face with 1 Ra, edges with 3 Ra, and corners with 3 Ra and 3 Sr.", "The relaxed crystal is itself among the listed phases, one built by analogy with a form of Ba₃SrSn₂O₆.", "No moments survive from a start with parallel spins.", "The band gap is indirect, from Γ to K. The least direct gap lies at Γ."]}, "run_times": {"relaxation_and_ground_state": ["The learned potential PET-MAD, first guess at the structure, which DFT may not use (12 atoms): 12 s on 4 vCPUs (Intel Xeon).", "r²SCAN single point, 3 runs (12 atoms): from 10 s (36 k-points) to 53 s (4×4×4 k-mesh, spin-polarised) on 4 vCPUs (Intel Xeon), summing to 86 s.", "r²SCAN relaxation (12 atoms, 4×4×4 k-mesh, 8 steps): 71 s on 4 vCPUs (Intel Xeon).", "r²SCAN single point with band energies, 2 runs (12 atoms, 4×4×4 k-mesh): 16 s (bands at 9 k-points) and 32 s (bands at 39 k-points) on 4 vCPUs (Intel Xeon).", "r²SCAN+SOC single point with band energies (12 atoms, 36 k-points, bands at 10 k-points): 37 s on 16 vCPUs (Intel Xeon).", "Together these used 24 vCPU-minutes."]}}